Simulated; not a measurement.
{"formula": "CeDyS3", "space_group": "Pnma", "property": "electric field gradients and quadrupole couplings", "method": {"name": "r²SCAN", "program": "our DFT code", "known_error": "In our tests on 74 crystals, none a known magnet or with a U, 83 quadrupole couplings lay typically 10% from the measured ones, but small ones can be far off, and in four salts with nearly degenerate d orbitals Fe's Mössbauer splittings were mostly 1.6 to 3 times too large."}, "notes": ["The gradients are for atoms at rest. Vzz is the tensor's principal value of largest size. A coupling is the size of eQVzz/h, for the isotope's tabulated quadrupole moment Q (Stone, IAEA, INDC(NDS)-0833, 2021). A site's number counts its element's sites in the structure's order.", "Spin–orbit coupling is left out, which can move the gradients at and beside Ce. In our tests it moved some heavy elements' by next to nothing, and Bi's in Bi₂Se₃ by over half.", "The gradients are those of the magnetic state, whose order, uneven filling of the orbitals or slight distortion can give a site a gradient or an asymmetry that the structure's symmetry forbids. Where it makes a site's atoms differ, the largest is given. An NQR line leaves out the hyperfine field of that order, which would split it.", "Any hyperfine field from the 4f moments of Dy is left out.", "The remaining notes are on the crystal's structure and ground state.", "Dy is calculated as trivalent, with its 4f electrons held in the core, so their moment and levels are left out. Its PAW file is pslibrary's, regenerated with an added f projector that was set by agreement with VASP.", "r²SCAN leaves the 4f electron of trivalent Ce at the Fermi level, which can make an insulator a metal. A partly filled 4f shell has several states in r²SCAN, and a calculation can end in one that is up to 0.1 eV per atom above the lowest.", "Beside the open 4f shell of trivalent Ce, Eu or Yb, the gap in r²SCAN usually opens at the 4f levels, and was 4 to 8 times too narrow in our tests on five oxides.", "r²SCAN can choose the wrong magnetic order, or give one to a crystal that really has none."], "caution": "Some of these results are doubtful; see the notes after them.", "structure": {"cell": {"a": 7.414, "b": 4.011, "c": 15.393}, "sites": [["Ce", "4c", 0.1425, 0.25, 0.2007], ["Dy", "4c", 0.2688, 0.25, 0.9563], ["S", "4c", 0.0122, 0.25, 0.3959], ["S", "4c", 0.1507, 0.25, 0.784], ["S", "4c", 0.3735, 0.25, 0.5618]], "relaxed_in": "r²SCAN", "starting_structure": "a calculated one from the Materials Project"}, "values": {"sites": {"Ce": {"Vzz_1e21_V_per_m2": null}, "Dy": {"Vzz_1e21_V_per_m2": null}, "S1": {"Vzz_1e21_V_per_m2": -3.12, "asymmetry": 0.21, "Vzz_axis": "along b", "isotope": "33S", "quadrupole_coupling_size_MHz": 5.24, "highest_NQR_line_MHz": 2.64}, "S2": {"Vzz_1e21_V_per_m2": 2.58, "asymmetry": 0.69, "Vzz_axis": "along b", "isotope": "33S", "quadrupole_coupling_size_MHz": 4.33, "highest_NQR_line_MHz": 2.33}, "S3": {"Vzz_1e21_V_per_m2": -2.28, "asymmetry": 0.73, "Vzz_axis": "towards a neighbouring Dy", "isotope": "33S", "quadrupole_coupling_size_MHz": 3.82, "highest_NQR_line_MHz": 2.07}}}, "ground_state": {"method": "r²SCAN", "program": "our DFT code", "energy_above_hull_meV_per_atom": 3, "magnetic_order_without_the_4f_moments_of_Dy": "ferromagnetic", "kind_of_order_is_decided_in_this_method": false}, "notes_on_the_results": {"notes": ["In 10²¹ V/m², Vzz comes out as −8.01 (asymmetry 0.03) at Ce. That isn't given as a value, since the f shell may be partly filled, and this calculation can't be relied on for which of its orbitals are filled.", "In 10²¹ V/m², Vzz comes out as −5.74 (asymmetry 0.97) at Dy. That isn't given as a value, since the 4f electrons are frozen as a round shell, which leaves out their own gradient.", "By Löwdin's projections, S1's p orbital along the axis of Vzz holds 1.64 electrons, and the two across it 1.58 each on average; S2's p orbital along the axis of Vzz holds 1.54 electrons, and the two across it 1.58 each on average; S3's p orbital along the axis of Vzz holds 1.62 electrons, and the two across it 1.56 each on average. These counts move charge from anions to cations, so they compare only between sites with like neighbours, and to about 0.03 electron. In our tests an imbalance of under 0.2 electron followed the gradient poorly.", "Where the asymmetry is near 1, Vzz's sign and axis say little.", "The remaining notes are on the crystal's structure and ground state.", "The magnetic order is undecided, since the lowest states are too close to rank with confidence.", "The gap depends on the order: in r²SCAN and on the same k-points, another state, with opposed spins and no net moment, has a gap that is 0.06 eV wider.", "A distortion to a lower symmetry shifts atoms by up to 0.03 Å, which is averaged out in the structure that is given."]}, "run_times": {"this_property": ["Our DFT code, r²SCAN single point with electric field gradients (40 atoms, 48 k-points, spin-polarised): 5.1 min on 16 vCPUs (AMD EPYC).", "Our DFT code, r²SCAN single point (40 atoms, 48 k-points, spin-polarised): 6.2 min on 16 vCPUs (AMD EPYC).", "Together these used 3.0 vCPU-hours."]}}